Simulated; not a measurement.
{"formula": "V4OF11", "space_group": "C2", "property": "magnetic ordering temperature, exchange couplings and magnons", "method": {"name": "r²SCAN+U (U = 1 eV on V) fit to collinear orders' energies, with a classical Monte Carlo", "program": "The DFT code and UppASD 6.0.2", "known_error": "On oxides and fluorides with a U it was mostly too low, and came within a quarter of the measured ordering temperature for 7 of 9 in our first test but only 1 of 11 in a second, where it gave 0.1 to 2 times the measured one, and it was far too high for a ferromagnetic iodide."}, "notes": ["These values belong to the calculated collinear order, which may well not be the real one, and another order would have others.", "The Curie–Weiss temperature is much rougher than an ordering temperature, and can have the wrong sign where couplings compete.", "A coupling's neighbours are the number of such pairs that an atom of its first site has, on average.", "With a U the couplings and magnons may still be too strong. Classical spins order too low, which can hide that in the temperature.", "An element's sites are numbered as they come in the structure.", "The remaining notes are on the crystal's structure and ground state.", "In our tests on five chlorides and bromides, the gap in r²SCAN with a U was up to 1.5 eV too narrow. We have tested no fluoride, whose gap may be several eV too narrow.", "r²SCAN+U can choose the wrong magnetic order, or give one to a crystal that really has none."], "caution": "Some of these results are doubtful; see the notes after them.", "values": {"curie_temperature_K": null, "mean_field_temperature_K": null, "curie_weiss_temperature_K": 368, "model_keeps_the_order": null, "magnon_bandwidth_meV": null, "mean_spins_with_what_they_induce_μB": {"V1": 1.5, "V2": 2.0}, "chief_couplings": [{"pair": "V1–V1", "distance_Å": 3.4, "neighbours": 1, "J_meV": 248.0}, {"pair": "V1–V1", "distance_Å": 3.71, "neighbours": 2, "J_meV": -9.8}, {"pair": "V1–V2", "distance_Å": 3.71, "neighbours": 1, "J_meV": 7.2}, {"pair": "V1–V2", "distance_Å": 3.75, "neighbours": 1, "J_meV": 6.2}]}, "structure": {"cell": {"a": 9.339, "b": 5.078, "c": 8.738, "beta": 107.51}, "sites": [["V", "4c", 0.1166, 0, 0.8837], ["V", "4c", 0.1265, 0.4938, 0.3734], ["O", "2a", 0, 0.0871, 0], ["F", "2b", 0, 0.6085, 0.5], ["F", "4c", 0.004, 0.1825, 0.3085], ["F", "4c", 0.0052, 0.6797, 0.8104], ["F", "4c", 0.2441, 0.3049, 0.9399], ["F", "4c", 0.245, 0.8893, 0.754], ["F", "4c", 0.2483, 0.8051, 0.4398]], "relaxed_in": "r²SCAN+U (U = 1 eV on V)", "starting_structure": "a calculated one from the Alexandria database"}, "ground_state": {"method": "r²SCAN+U", "program": "dft", "energy_above_hull_meV_per_atom": 4, "magnetic_order": "ferromagnetic"}, "notes_on_the_results": {"notes": ["Those differ slightly, which adds to the error of any difference between the runs, and can by itself fail a check.", "The couplings are from the energies of collinear orders, with the relaxed crystal held. 24 runs were made, in cells of up to 32 atoms, of which 1 is left out, for moments that changed their sizes or directions. The k-meshes have 50 to 98 points.", "They are fitted to E = −Σ J e·e over pairs of unit vectors, so a positive J favours parallel spins. There are 7 couplings, out to 3.7 Å, which take in those of longer bonds. Of the couplings, 3 are too small to tell from none, and taken as none. The fit misses the energies by 4.3 meV per spin, where those energies span 140 meV per spin. So large a misfit could hide weak couplings that matter, so the results are rough.", "All of one atom's couplings add up to: V1 +242, V2 +13.4 meV.", "Cooled in UppASD, the model ends in a spiral or canted state, 4.3 meV per spin below this order. That gain is 6.3% of the cooled state's energy. In that state the V1–V1 pairs at 3.71 Å that are parallel in this order have a mean cosine of −0.78, and the V1–V2 pairs at 3.75 Å that are parallel in this order have a mean cosine of +0.16. The gain is under twice what the fit misses its own energies by, so it doesn't show which state is really lower.", "In a classical Monte Carlo (UppASD) it is disordered even at a twenty-fifth of the 1030 K of mean field, so no ordering temperature or magnons are given. Its couplings of over a twentieth of the strongest join the spins only into small groups.", "With the same couplings, quantum spins that all had one S would have mean-field and Curie–Weiss temperatures (S + 1)/S times as large as these classical ones. But the model's moments differ in size, and if the real spins do too, no such factor holds."]}, "run_times": {"this_property": ["r²SCAN+U single point, 20 runs (spin-polarised): from 17 s (16 atoms, 98 k-points) to 2.5 min (32 atoms, 60 k-points) on 16 vCPUs, summing to 21 min.", "r²SCAN+U single point, 4 runs (32 atoms, spin-polarised): from 64 s (60 k-points) to 3.5 min (50 k-points) on 16 vCPUs (Intel Xeon), summing to 8.2 min.", "UppASD, classical Heisenberg Monte Carlo temperature scan with the model's ground state (4 spins and 7 couplings per cell, supercells of some thousands of spins): 30 s on 16 vCPUs (Intel Xeon).", "Together these used 7.8 vCPU-hours."]}}